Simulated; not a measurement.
{"formula": "YScAsTe", "space_group": "R3m", "property": "Bader charges", "method": {"name": "r²SCAN+rVV10, with Bader's analysis of the density", "program": "our DFT code", "known_error": "In our tests on over 100 crystals, our DFT code's and VASP's mean charges of an element differed by 0.01 e in the median, and by about 0.3 e at most, in perchlorates, where our DFT code's match a calculation with all the electrons."}, "notes": ["A Bader charge is not an oxidation state: in a salt it's usually smaller, and in an alloy it also counts how the atoms share the space.", "Our own script averages the atoms' charges, and gives any maximum of the density on a bond between two like atoms of a non-metal or metalloid to those atoms.", "Electrons between the atoms, as in an electride, count as an atom's unless the density has a maximum there.", "The values leave out spin–orbit coupling."], "structure": {"cell": {"a": 4.024, "c": 21.118}, "sites": [["Y", "3a", 0, 0, 0], ["Sc", "3a", 0, 0, 0.1899], ["As", "3a", 0, 0, 0.5873], ["Te", "3a", 0, 0, 0.7664]], "relaxed_in": "r²SCAN+rVV10", "starting_structure": "a calculated one from the Alexandria database"}, "values": {"mean_charges_e": {"Y": 1.66, "Sc": 1.63, "As": -1.93, "Te": -1.35}, "mean_basin_volumes_Å3": {"Y": 17.1, "Sc": 11.7, "As": 32.1, "Te": 38.0}}, "ground_state": {"method": "r²SCAN+rVV10", "program": "our DFT code", "energy_above_hull_meV_per_atom": 64, "magnetic_order": "none"}, "run_times": {"this_property": ["Our DFT code, r²SCAN+rVV10 single point with Bader charges (4 atoms, 2,704 k-points): 45 s on 4 vCPUs (AMD EPYC)."]}}